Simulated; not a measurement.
{"formula": "Cu2Al6O5(BO3)4", "space_group": "Cm", "property": "orbital make-up of the electronic states", "method": {"name": "r²SCAN+U (U = 3 eV on Cu), with Löwdin's projections of the states", "program": "our DFT code", "known_error": "In our tests on eleven compounds of Cr to Ni, VASP's U, which acts on other orbitals than our DFT code's, gave the d states 1 to 9 points more of the valence edge, in one made the lowest empty state another band's, and moved the d states' centre up by up to 0.4 eV and the anion's p down by up to 0.6 in the five where those were compared, while another choice of orbitals often changes a share by 10 to 60% of itself."}, "notes": ["Our DFT code projects the states on free atoms' orbitals, made orthogonal by Löwdin's method, and our own script averages over energy, so counts and shares are approximate.", "A shell's centre is the mean energy of the middle 80% of its filled states, over all its element's atoms, and its marks are the means around their 10% and 90% points. Its count includes its share of the bonds, so a formally empty shell has one too.", "What a shell has below the lowest energy that is counted, as in the 2s bands of N, O and F, is left out, so its count can be short.", "Energies are from the valence-band top, and states are counted down to −12 eV. A shell may have gaps between its marks, so its centre is a mean and needn't be a level. Weight in a distant band can pull a mark far out, and the centre too.", "The U lowers the filled states of the shell that it acts on and raises the empty ones, so these figures depend on its size.", "The shares of the highest filled and the lowest empty state are means over any states that are degenerate with them. Those within 0.3 eV can differ, since a flatter band nearby can outweigh that state.", "The rest of the states lies in shells that aren't named, such as most elements' outer s, or in no orbital, as between the atoms. Most metals' empty p shells aren't projected on, so their neighbours' counts and shares take in part of that weight.", "The remaining notes are on the crystal's structure and ground state.", "In our tests on ten oxides and oxychlorides of divalent Cu, the gap in r²SCAN with a U missed measured ones by 0.4 eV on average, and was from 1.0 too narrow to 0.4 too wide.", "r²SCAN+U can choose the wrong magnetic order, or give one to a crystal that really has none."], "caution": "The crystal's structure or ground state is in some doubt; see the notes after the results.", "structure": {"cell": {"a": 14.792, "b": 5.673, "c": 10.577, "beta": 134.37}, "sites": [["Cu", "2a", 0, 0, 0], ["Cu", "2a", 0.1572, 0, 0.9465], ["Al", "2a", 0.2127, 0, 0.3721], ["Al", "2a", 0.3705, 0, 0.3188], ["Al", "4b", 0.4323, 0.2509, 0.1538], ["Al", "4b", 0.4402, 0.2485, 0.6638], ["B", "2a", 0.4189, 0, 0.8988], ["B", "2a", 0.6814, 0, 0.8902], ["B", "2a", 0.6876, 0, 0.4189], ["B", "2a", 0.9448, 0, 0.4173], ["O", "2a", 0.0432, 0, 0.2302], ["O", "2a", 0.2047, 0, 0.1951], ["O", "2a", 0.3346, 0, 0.1083], ["O", "2a", 0.3969, 0, 0.5156], ["O", "2a", 0.4261, 0, 0.7749], ["O", "2a", 0.5591, 0, 0.2869], ["O", "2a", 0.8111, 0, 0.0338], ["O", "2a", 0.9408, 0, 0.5416], ["O", "2a", 0.9735, 0, 0.7998], ["O", "4b", 0.1146, 0.2952, 0.8182], ["O", "4b", 0.2533, 0.2875, 0.4841], ["O", "4b", 0.4164, 0.2046, 0.964], ["O", "4b", 0.444, 0.2883, 0.3509]], "relaxed_in": "r²SCAN+U (U = 3 eV on Cu)", "starting_structure": "a calculated one from the Materials Project"}, "values": {"filled_shells": {"Cu 3d": {"electrons_per_atom": 9.2, "centre_eV": -3.04, "lower_mark_eV": -5.5, "upper_mark_eV": -0.7}, "Al 3p": {"electrons_per_atom": 0.7, "centre_eV": -4.72, "lower_mark_eV": -7.3, "upper_mark_eV": -2.2}, "B 2p": {"electrons_per_atom": 1.1, "centre_eV": -4.94, "lower_mark_eV": -7.0, "upper_mark_eV": -2.7}, "O 2p": {"electrons_per_atom": 5.1, "centre_eV": -3.5, "lower_mark_eV": -7.0, "upper_mark_eV": -1.1}}, "shares_within_0.3_eV_of_the_valence_band_top_percent": {"O 2p": 67, "Cu 3d": 30, "Al 3p": 1, "the rest": 3}, "shares_within_0.3_eV_of_the_conduction_band_bottom_percent": {"Cu 3d": 68, "O 2p": 25, "Al 3p": 1, "the rest": 5}, "shares_of_the_highest_filled_state_percent": {"O 2p": 71, "Cu 3d": 26, "the rest": 3}, "shares_of_the_lowest_empty_state_percent": {"Cu 3d": 69, "O 2p": 24, "Al 3p": 1, "the rest": 6}}, "ground_state": {"method": "r²SCAN+U", "program": "our DFT code", "energy_above_hull_meV_per_atom": 8, "magnetic_order": "antiferromagnetic"}, "notes_on_the_results": {"notes": ["The remaining notes are on the crystal's structure and ground state.", "The electrons with a U may settle in several states, and this is the lowest that a search found in this cell."]}, "run_times": {"this_property": ["Our DFT code, r²SCAN+U single point with density of states (58 atoms, 48 k-points, 384-point k-mesh for the density of states, spin-polarised): 11 min on 16 vCPUs (AMD EPYC)."]}}